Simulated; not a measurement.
{"formula": "Sr2Ca(AsO4)2", "space_group": "R-3m", "property": "Seebeck coefficient against doping and temperature", "of": {"carriers": "electrons"}, "method": {"name": "Boltzmann equation at a constant relaxation time, on HSE06's bands with spin–orbit coupling, as our own script fitted them to its levels and r²SCAN's", "program": "The DFT code and BoltzTraP2 26.3.1", "known_error": "In our only tests with gaps over 1 eV in r²SCAN, on three oxides and TiCoSb, whose gaps reach 2.2 eV, it fell short of all 14 measured coefficients, typically by a third."}, "notes": ["BoltzTraP2 interpolated the bands from 98 k-points that symmetry leaves distinct, and misses further points near the edges by about 2 meV.", "Each mass is that of one parabolic band with as many electrons and the same conductivity or Seebeck coefficient.", "The values without an axis are for grains of all orientations side by side.", "While one sign of carrier conducts, the coefficient depends on how the relaxation time changes with energy, and not on its length. The second set of values has scattering in proportion to the density of states, which in doped crystals missed measurements by more, nearly always falling short, and sometimes had the wrong sign.", "The highest power factor is sought among the dopings of 10¹⁷ to 10²¹ per cm³ that give the coefficient the carriers' own sign, and leave the Fermi level within 0.5 eV of the gap.", "Doping only moves the Fermi level in the static crystal's bands, which is crude at 10²¹ per cm³. Phonon drag and polarons are left out, and whether the crystal can be so doped or so heated isn't calculated.", "The remaining notes are on the crystal's structure and ground state.", "The gap in r²SCAN is typically 20 to 30% too narrow, by our tests."], "caution": "Some of these results are doubtful; see the notes after them.", "values": {"net_doping_per_cm3": [1e+18, 1e+19, 1e+20, 1e+21], "seebeck_coefficient_microvolt_per_K": {"300 K": [-379, -191, -57, null], "600 K": [-470, -275, -107, null], "900 K": [-523, -327, -147, null]}, "seebeck_coefficient_with_scattering_by_density_of_states_microvolt_per_K": {"300 K": [-330, -149, -35, null], "600 K": [-420, -228, -72, null], "900 K": [-472, -277, -104, null]}, "seebeck_coefficient_by_axis_microvolt_per_K": {"a": {"300 K": [-379, -191, -58, null], "600 K": [-470, -275, -108, null], "900 K": [-523, -327, -147, null]}, "c": {"300 K": [-379, -191, -57, null], "600 K": [-469, -275, -107, null], "900 K": [-523, -326, -146, null]}}, "conductivity_over_relaxation_time_1e18_per_ohm_m_s": {"300 K": [0.067, 0.67, 6.3, null], "600 K": [0.065, 0.65, 6.2, null], "900 K": [0.063, 0.63, 6.0, null]}, "conductivity_over_relaxation_time_by_axis_1e18_per_ohm_m_s": {"a": {"300 K": [0.069, 0.69, 6.5, null], "600 K": [0.067, 0.67, 6.4, null], "900 K": [0.065, 0.65, 6.2, null]}, "c": {"300 K": [0.063, 0.62, 5.9, null], "600 K": [0.061, 0.61, 5.8, null], "900 K": [0.059, 0.59, 5.6, null]}}, "fermi_level_above_the_conduction_band_bottom_eV": {"300 K": [-0.05, 0.02, 0.18, null], "600 K": [-0.15, -0.02, 0.17, null], "900 K": [-0.28, -0.09, 0.15, null]}, "conductivity_mass_in_electron_masses": {"300 K": [0.42, 0.42, 0.45, null], "600 K": [0.43, 0.43, 0.45, null], "900 K": [0.45, 0.45, 0.47, null]}, "seebeck_mass_in_electron_masses": {"300 K": [0.41, 0.41, 0.42, null], "600 K": [0.42, 0.42, 0.42, null], "900 K": [0.42, 0.42, 0.43, null]}, "highest_power_factor_over_relaxation_time_1e10_W_per_m_K2_s": {"300 K": 2.7, "600 K": 7.3, "900 K": 13}, "doping_at_that_power_factor_per_cm3": {"300 K": 2e+19, "600 K": 6e+19, "900 K": 1e+20}, "seebeck_coefficient_at_that_power_factor_microvolt_per_K": {"300 K": -129, "600 K": -136, "900 K": -137}, "gap_of_these_bands_eV": 6.14}, "structure": {"cell": {"a": 5.554, "c": 19.77}, "sites": [["Sr", "6c", 0, 0, 0.2015], ["Ca", "3a", 0, 0, 0], ["As", "6c", 0, 0, 0.4035], ["O", "6c", 0, 0, 0.3193], ["O", "18h", 0.1669, 0.8331, 0.0982]], "relaxed_in": "r²SCAN", "starting_structure": "a calculated one, made by putting other elements into a structure from the Materials Project or the Crystallography Open Database and relaxing it with the learned potential PET-OMat"}, "ground_state": {"method": "r²SCAN", "program": "dft", "energy_above_hull_meV_per_atom": 18, "magnetic_order": "none"}, "notes_on_the_results": {"notes": ["The bands are r²SCAN's, corrected by a fit to HSE06's own levels at 36 k-points. Near the edges the fit misses a point that is left out of it by about 3 meV, on average.", "The bands have a gap of 6.14 eV, against a gap of 5.04 eV in r²SCAN with spin–orbit coupling.", "Within 0.3 eV of their bottom, the conduction bands have minima at Γ (one valley).", "A null Seebeck coefficient at one doping is where the Fermi level would lie over 0.5 eV beyond the gap, which wasn't calculated."]}, "run_times": {"this_property": ["r²SCAN+SOC single point with band energies, 4 runs (13 atoms, 4×4×4 k-mesh): from 8 s (bands at 5 k-points) to 34 s (bands at 84 k-points) on 16 vCPUs (Intel Xeon), summing to 70 s.", "Gaussian-process model of a hybrid's correction to the bands, 3 runs: 2 s each on 4 vCPUs (Intel Xeon), summing to 6 s.", "HSE06+SOC single point with band energies, 2 runs (13 atoms, 25 k-points, light settings): 2.2 min (bands at 18 k-points) and 2.2 min (bands at 13 k-points) on 16 vCPUs (Intel Xeon).", "BoltzTraP2, band interpolation and Boltzmann transport (13 atoms, 10 bands, 98 irreducible k-points): 4 s on 4 vCPUs (AMD EPYC).", "BoltzTraP2, band interpolation and search for valleys (13 atoms, 10 bands, 98 irreducible k-points): 2 s on 4 vCPUs (AMD EPYC).", "Together these used 90 vCPU-minutes."]}}